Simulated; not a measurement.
{"formula": "BaCu6Ge2", "space_group": "P4/mmm", "property": "Bader charges", "method": {"name": "r²SCAN, with Bader's analysis of the density", "program": "our DFT code", "known_error": "In our tests on over 100 crystals, our DFT code's and VASP's mean charges of an element differed by 0.01 e in the median, and by about 0.3 e at most, in perchlorates, where our DFT code's match a calculation with all the electrons."}, "notes": ["A Bader charge is not an oxidation state: in a salt it's usually smaller, and in an alloy it also counts how the atoms share the space.", "Our own script averages the atoms' charges, and gives any maximum of the density on a bond between two like atoms of a non-metal or metalloid to those atoms.", "Electrons between the atoms, as in an electride, count as an atom's unless the density has a maximum there."], "values": {"mean_charges_e": {"Ba": 1.3, "Cu": -0.04, "Ge": -0.53}, "mean_basin_volumes_Å3": {"Ba": 27.0, "Cu": 13.3, "Ge": 23.4}}, "structure": {"cell": {"a": 4.147, "c": 8.926}, "sites": [["Ba", "1a", 0, 0, 0], ["Cu", "1b", 0, 0, 0.5], ["Cu", "1d", 0.5, 0.5, 0.5], ["Cu", "4i", 0, 0.5, 0.3454], ["Ge", "2h", 0.5, 0.5, 0.2086]], "relaxed_in": "r²SCAN", "starting_structure": "a calculated one from the Alexandria database"}, "ground_state": {"method": "r²SCAN", "program": "our DFT code", "energy_above_hull_meV_per_atom": 68, "magnetic_order": "none"}, "run_times": {"this_property": ["Our DFT code, r²SCAN single point with Bader charges (9 atoms, 576 k-points): 34 s on 4 vCPUs (AMD EPYC)."]}}